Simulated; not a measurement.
{"subject": "A step of wet etching: the Si–H bond of Si–H on the dimer of a nine-atom cage cut from Si(100) and capped with H, attacked in water by HO₂⁻, as an oxidant, with 3 further water molecules", "context": "The cluster is a free molecule that stands for one site of silicon, with no lattice to hold it. The etchant is met in the SC-1 clean. Clusters and etchants are crossed systematically, so this needn't be a workable etch, and one step's rate isn't a film's etch rate.", "cluster_smiles": "[SiH2]1[SiH]2[SiH2][SiH]3[SiH2][SiH]1[SiH2][Si:1]3([H:2])[SiH2]2", "etchant_smiles": "[O-:3][OH:4]", "numbered_atoms": "1 is the centre, 2 leaves it, and 3 or an atom like it attacks, and parts from 4. Protons on N, O, S and halogens are free to move, so the names are of the starting forms.", "total_charge": -1, "method": {"search": "A learned potential (OrbMol-v2), with a correction for the solvent that we fitted to DFT, searched at random for the complexes, intermediates and saddles, with protons passing directly or by way of the other molecules. It kept only paths on which the named etchant breaks the named bond, though a water may bind the centre too, and which leave the cluster's other bonds whole. So an attack by another of the molecules, on another bond or on a capping group may be faster. Most of that search ran on a quicker network that we taught to copy the potential, which then refined the lowest. All structures are closed shells, so no path by way of radicals, or of the solid's own electrons and holes, was searched.", "structures_and_vibrations": "B3LYP-D4 in PySCF, in a C-PCM continuum of water with SMD's radii (but at least 2 Å for metals), then converged the lowest candidates, followed each saddle downhill to both its ends by relaxations in short steps, and gave the vibrations, by differences of its forces. Its basis is def2-SVP on H to F, and def2-TZVP on heavier atoms without the main groups' f functions, with diffuse functions on N, chalcogens and halogens. Every structure, vibration and energy here is from DFT or beyond. ", "energies": "Final energies are single points by PySCF, in the def2-TZVPD basis with density fitting, in SMD's continuum of water at 25 °C, with SMD18's radii for Br and I and at least 2 Å for each metal. Elements past Kr have def2's scalar-relativistic core potentials, and there is no other relativity, no spin–orbit coupling and no counterpoise correction. The second continuum is C-PCM, with 1.2 times the van der Waals radii (1.32 Å for H, and at least 2.4 Å for metals) and no surface tensions. The values in a vacuum are on the same structures. There most ions with two or more negative charges don't bind their last electrons, which only the basis holds in. CCSD(T) is a composite estimate of its basis limit in a vacuum, with ωB97M-V's solvation energy added: Hartree–Fock in quadruple zeta, MP2's correlation extrapolated from triple and quadruple zeta (both by PySCF), and Psi4's DLPNO-CCSD(T) less its local MP2 in triple zeta, with its normal cut-offs, but for a tight one on pairs and looser ones on triples. The bases are jun-cc-pV(n+d)Z for H, B to F and Al to Cl, cc-pwCVnZ for the d block, and aug-cc-pwCVnZ less its highest diffuse shell for the heavier p block, with core potentials from Cu on. The d block's outer cores and the heavier p block's d shells are correlated, and other cores are frozen. On 14 small reactions of ours, the local approximation was 0.014 eV (0.6% of their mean size) from canonical CCSD(T) on average, and at most 0.04 eV (3%), and bound every complex a little too weakly.", "charges_and_bond_orders": "Charges, Wiberg's bond orders (both in intrinsic atomic orbitals) and frontier levels are ωB97M-V's in SMD. Atoms are numbered by their lines in that point's own structure, and angles are in degrees.", "free_energies": "A free energy adds to each method's energy the zero-point and thermal terms of a rigid rotor and harmonic oscillator, with Grimme's free-rotor entropy for soft modes, at 1 mol/L. Each state is the lowest arrangement that was found for it, with no symmetry number or entropy of conformers, so values are for one bond. Changes of conformer and of hydrogen bonds, the moves of protons away from an intermediate's centre or within the reactants' and products' complexes, and a metal's uptake of water are all taken to be fast.", "barriers_and_rates": "The barrier is the largest rise in free energy along the path, from the separate reactants, their complex, or any intermediate that is reached before that rise's top. B3LYP-D4, with estimated thermal terms, judges which minima off the path are so reached. But where such a minimum seemed deep enough to raise the barrier, and its way in lay within about 30 kJ/mol of that top, ωB97M-V at 25 °C settles it for all methods. Every method's barrier is along the path that is lowest by ωB97M-V, which needn't be its own lowest. Rates are Eyring's, with no tunnelling or recrossing. The continuum is that of pure water at 25 °C at every temperature, which is a rough stand-in for a hot or concentrated bath, and its own entropy is counted in the energy. Bringing molecules together costs a gas's entropy here, so a barrier from the separate reactants probably grows too fast with temperature, by roughly 15 kJ/mol in 100 K, and these rates give no reliable activation energy."}, "known_errors": "These calculations missed their check against measurements, in every method. On 31 measured rates of molecules in water, ωB97M-V's barriers are 13 kJ/mol (17%) off on average, which is over a hundredfold in rate. It orders 49 of 53 clearly different pairs of molecules' rates rightly, but its differences are about as far off as the measured ones are large. Against 19 etch rates of Si, Ge and their compounds, each taken as one site's barrier, it's 27 kJ/mol (30%) off, and orders only 16 of 21 clear pairs rightly, so it doesn't predict selectivities. Its 22 activation energies are 30 kJ/mol (51%) too low on average. No molecule tested an oxidation, fluoride's attack on Si, or any bond of Si or Ge but Si–O, and nothing tested HfO₂, ZrO₂, a low-k film or any III–V compound but AlN. For Si–Si and Si–H bonds, ωB97M-V's barriers are 4 kJ/mol (5%) off on average against five etch rates of silicon, in baths with no oxidant. In our oxidations by peroxides, ωB97M-V is on average 14 kJ/mol (about 12% of the barrier) above CCSD(T) at 100 highest saddles whose O–O is over 1.7 Å, by up to 49, but on average level with it at 292 shorter ones. So a barrier with a long O–O is probably too high, and its choice between two mechanisms with unlike O–O lengths is unreliable. The products' complex is the lowest oxidised form that was found, which may lie further steps beyond the last saddle. In our own tests, three new searches in place of the one, with an earlier and less thorough way of following them up, moved 102 barriers by 4 kJ/mol (6%) on average, 13 of them by over 10, and by at most 26. Converging and vibrating the structures again in a triple-zeta basis on every atom moved 21 smaller cases' barriers by 1.2 kJ/mol (1.4%) on average, and by at most 4. The forces leave out the grid's response. Adding it, on a finer grid, moved 34 structures' free energies by 0.3 kJ/mol on average (0.4% of a typical barrier), and by at most 3.", "separate_reactants": {"about": "The zero of every level is the cluster alone at 1 mol/L, and the etchant together with its waters at 1 mol/L, each in the continuum. The etchant's waters are arranged as in a further search, for forms with fewer hydrogen bonds, whose softer vibrations lower the free energy. ", "cluster": {"centre": "Si8", "centre's_charge": 0.04, "centre's_neighbours": [{"atoms": "Si8–H21", "group": "H, which leaves", "length_ang": 1.489, "bond_order": 0.96, "charge": -0.08}, {"atoms": "Si8–Si4", "group": "SiH(Si)(Si)", "length_ang": 2.376, "bond_order": 0.98, "charge": 0.05, "angle_from_the_leaving_atom": 114}, {"atoms": "Si8–Si7", "group": "SiH₂(Si)", "length_ang": 2.353, "bond_order": 0.99, "charge": 0.24, "angle_from_the_leaving_atom": 114}, {"atoms": "Si8–Si9", "group": "SiH₂(Si)", "length_ang": 2.353, "bond_order": 0.99, "charge": 0.24, "angle_from_the_leaving_atom": 114}], "highest_filled_eV": -8.945, "lowest_empty_eV": 0.28}, "etchant_with_its_waters": {"molecules": "HO₂⁻ + 3 H₂O", "highest_filled_eV": -8.871, "imaginary_modes_counted_as_real_per_cm": ["54i"]}}, "mechanism": "oxidation in several steps", "lowest_path_found": [{"point": "the reactants' complex", "molecules": "Si₉H₁₄ + HO₂⁻ + 3 H₂O", "free_energy_at_25_C_kJ_per_mol": {"ωB97M-V": 29.1, "PBE0-D3(BJ)": 30.1, "r²SCAN-D4": 28.9, "LC-ωPBE-D3(BJ)": 29.8, "ωB97M-V in C-PCM": 38.9}, "energy_without_thermal_terms_by_ωB97M-V_kJ_per_mol": -27.5, "centre": "Si8", "centre's_charge": 0.05, "centre's_neighbours": [{"atoms": "Si8–H9", "group": "H, which leaves", "length_ang": 1.489, "bond_order": 0.96, "charge": -0.08}, {"atoms": "Si8–Si4", "group": "SiH(Si)(Si)", "length_ang": 2.375, "bond_order": 0.98, "charge": 0.04, "angle_from_the_leaving_atom": 114}, {"atoms": "Si8–Si7", "group": "SiH₂(Si)", "length_ang": 2.353, "bond_order": 0.98, "charge": 0.24, "angle_from_the_leaving_atom": 114}, {"atoms": "Si8–Si10", "group": "SiH₂(Si)", "length_ang": 2.353, "bond_order": 0.99, "charge": 0.24, "angle_from_the_leaving_atom": 114}]}, {"point": "saddle 1", "what": "Between the two ends of its descents, Si8–O11 forms.", "unstable_mode_per_cm": "86i", "that_mode_mostly_changes": ["Si8–O11"], "free_energy_at_25_C_kJ_per_mol": {"ωB97M-V": 42.6, "PBE0-D3(BJ)": 47.0, "r²SCAN-D4": 41.7, "LC-ωPBE-D3(BJ)": 52.6, "ωB97M-V in C-PCM": 39.4}, "energy_without_thermal_terms_by_ωB97M-V_kJ_per_mol": -29.7, "centre": "Si8", "centre's_charge": 0.21, "centre's_neighbours": [{"atoms": "Si8–H9", "group": "H, which leaves", "length_ang": 1.485, "bond_order": 0.93, "charge": -0.1}, {"atoms": "Si8–Si4", "group": "SiH(Si)(Si)", "length_ang": 2.375, "bond_order": 0.95, "charge": 0.03, "angle_from_the_leaving_atom": 124}, {"atoms": "Si8–Si7", "group": "SiH₂(Si)", "length_ang": 2.415, "bond_order": 0.88, "charge": 0.14, "angle_from_the_leaving_atom": 100}, {"atoms": "Si8–Si10", "group": "SiH₂(Si)", "length_ang": 2.346, "bond_order": 0.98, "charge": 0.23, "angle_from_the_leaving_atom": 122}, {"atoms": "Si8–O11", "group": "O(O)", "length_ang": 2.327, "bond_order": 0.15, "charge": -0.55, "hydrogen_bonds_accepted": 2, "angle_from_the_leaving_atom": 79}], "other_imaginary_modes_counted_as_real_per_cm": ["8i"]}, {"point": "intermediate 1", "what": "an adduct", "molecules": "Si₉H₁₅O₂⁻ + 3 H₂O", "free_energy_at_25_C_kJ_per_mol": {"ωB97M-V": 28.2, "PBE0-D3(BJ)": 32.5, "r²SCAN-D4": 25.4, "LC-ωPBE-D3(BJ)": 45.3, "ωB97M-V in C-PCM": 20.0}, "energy_without_thermal_terms_by_ωB97M-V_kJ_per_mol": -44.0, "centre": "Si8", "centre's_charge": 0.41, "centre's_neighbours": [{"atoms": "Si8–H9", "group": "H, which leaves", "length_ang": 1.497, "bond_order": 0.89, "charge": -0.15}, {"atoms": "Si8–Si4", "group": "SiH(Si)(Si)", "length_ang": 2.404, "bond_order": 0.88, "charge": -0.0, "angle_from_the_leaving_atom": 130}, {"atoms": "Si8–Si7", "group": "SiH₂(Si)", "length_ang": 2.514, "bond_order": 0.74, "charge": 0.04, "angle_from_the_leaving_atom": 90}, {"atoms": "Si8–Si10", "group": "SiH₂(Si)", "length_ang": 2.356, "bond_order": 0.94, "charge": 0.18, "angle_from_the_leaving_atom": 122}, {"atoms": "Si8–O11", "group": "O(O)", "length_ang": 1.879, "bond_order": 0.38, "charge": -0.57, "hydrogen_bonds_accepted": 1, "angle_from_the_leaving_atom": 90}], "imaginary_modes_counted_as_real_per_cm": ["13i"]}, {"point": "saddle 2", "what": "Between the two ends of its descents, H9–O12 forms, Si8–H9 breaks, O11–O12 breaks and H35 moves from O15 to O11.", "unstable_mode_per_cm": "676i", "that_mode_mostly_changes": ["H9–O12", "O11–O12"], "free_energy_at_25_C_kJ_per_mol": {"ωB97M-V": 101.4, "PBE0-D3(BJ)": 81.8, "r²SCAN-D4": 48.3, "LC-ωPBE-D3(BJ)": 129.8, "ωB97M-V in C-PCM": 98.3}, "energy_without_thermal_terms_by_ωB97M-V_kJ_per_mol": 35.8, "centre": "Si8", "centre's_charge": 0.43, "centre's_neighbours": [{"atoms": "Si8–H9", "group": "H, which leaves", "length_ang": 1.587, "bond_order": 0.58, "charge": -0.07}, {"atoms": "Si8–Si4", "group": "SiH(Si)(Si)", "length_ang": 2.383, "bond_order": 0.93, "charge": -0.0, "angle_from_the_leaving_atom": 121}, {"atoms": "Si8–Si7", "group": "SiH₂(Si)", "length_ang": 2.431, "bond_order": 0.84, "charge": 0.14, "angle_from_the_leaving_atom": 89}, {"atoms": "Si8–Si10", "group": "SiH₂(Si)", "length_ang": 2.373, "bond_order": 0.92, "charge": 0.17, "angle_from_the_leaving_atom": 133}, {"atoms": "Si8–O12", "group": "O(O)", "length_ang": 1.778, "bond_order": 0.5, "charge": -0.59, "hydrogen_bonds_accepted": 1, "angle_from_the_leaving_atom": 59}], "other_changing_bonds": [{"atoms": "H9–O12", "length_ang": 1.677, "bond_order": 0.23}, {"atoms": "O11–O12", "length_ang": 1.743, "bond_order": 0.67}]}, {"point": "the products' complex", "molecules": "Si₉H₁₃O⁻ + 4 H₂O", "free_energy_at_25_C_kJ_per_mol": {"ωB97M-V": -395.6, "PBE0-D3(BJ)": -395.0, "r²SCAN-D4": -398.2, "LC-ωPBE-D3(BJ)": -394.0, "ωB97M-V in C-PCM": -399.7}, "energy_without_thermal_terms_by_ωB97M-V_kJ_per_mol": -464.8, "centre": "Si8", "centre's_charge": 0.61, "centre's_neighbours": [{"atoms": "Si8–H9", "group": "H(O), which leaves", "length_ang": 4.237, "bond_order": 0, "charge": 0.4}, {"atoms": "Si8–Si4", "group": "SiH(Si)(Si)", "length_ang": 2.396, "bond_order": 0.9, "charge": -0.03}, {"atoms": "Si8–Si7", "group": "SiH₂(Si)", "length_ang": 2.368, "bond_order": 0.92, "charge": 0.17}, {"atoms": "Si8–Si10", "group": "SiH₂(Si)", "length_ang": 2.369, "bond_order": 0.92, "charge": 0.16}, {"atoms": "Si8–O12", "group": "O", "length_ang": 1.619, "bond_order": 0.9, "charge": -1.0, "hydrogen_bonds_accepted": 3}], "imaginary_modes_counted_as_real_per_cm": ["6i"]}], "barrier": {"at_25_C_kJ_per_mol": {"ωB97M-V": 101.4, "PBE0-D3(BJ)": 81.8, "r²SCAN-D4": 48.3, "LC-ωPBE-D3(BJ)": 129.8, "ωB97M-V in C-PCM": 98.3}, "range_over_the_methods_kJ_per_mol": 81.5, "that_range_as_percent_of_ωB97M-V's_barrier": 80, "by_ωB97M-V_it_runs": "from the separate reactants to saddle 2", "its_parts_by_ωB97M-V_kJ_per_mol": {"energy_in_a_vacuum": -40.9, "the_continuum": 76.7, "zero_point_energy": 4.5, "thermal_enthalpy": -2.0, "minus_T_times_entropy": 63.0}, "the_same_rise_by_the_structures'_B3LYP-D4_kJ_per_mol": 94.3}, "rates": [{"celsius": 25, "barrier_by_ωB97M-V_kJ_per_mol": 101.4, "log10_of_the_rate_per_second_with_1_mol_per_L_of_etchant": {"ωB97M-V": -5.0, "PBE0-D3(BJ)": -1.5, "r²SCAN-D4": 4.3, "LC-ωPBE-D3(BJ)": -9.9, "ωB97M-V in C-PCM": -4.4}, "log10_of_the_dilute_rate_constant_from_the_separate_reactants_by_ωB97M-V_L_per_mol_s": -5.0}, {"celsius": 80, "barrier_by_ωB97M-V_kJ_per_mol": 112.7, "log10_of_the_rate_per_second_with_1_mol_per_L_of_etchant": {"ωB97M-V": -3.8, "PBE0-D3(BJ)": -0.9, "r²SCAN-D4": 4.1, "LC-ωPBE-D3(BJ)": -8.0, "ωB97M-V in C-PCM": -3.3}}], "net_reaction": {"about": "That bond's reaction with the neutral reagent, between separate molecules in the continuum with no explicit water, each at 1 mol/L but for water, which is pure. The path's own products may differ from these, as by taking up water. Against eight measured equilibria, ωB97M-V's net reactions are 28 kJ/mol (109%) too favourable for the four in which HF replaces a borate's OH, and 6 (47%) off on average for the rest.", "smiles": "OO + [SiH2]1[SiH]2[SiH2][SiH]3[SiH2][SiH]1[SiH2][SiH]3[SiH2]2 >> O + O[Si]12[SiH2][SiH]3[SiH2][SiH]([SiH2][SiH]1[SiH2]3)[SiH2]2", "free_energy_at_25_C_kJ_per_mol": {"ωB97M-V": -394.5, "PBE0-D3(BJ)": -389.0, "r²SCAN-D4": -391.5, "LC-ωPBE-D3(BJ)": -395.1, "CCSD(T)": -404.3, "ωB97M-V in C-PCM": -392.0}, "energy_without_thermal_terms_by_ωB97M-V_kJ_per_mol": -411.3}, "other_saddles_or_held_points": {"about": "These are the structures' own B3LYP-D4 energies, with no thermal terms, above the reactants' complex. None is on the paths above.", "list": [{"between": ["the reactants' complex", "the products' complex"], "is_a_saddle": true, "energy_kJ_per_mol": 83.7, "changing_bonds_ang": ["Si–H 1.61", "Si–O 2.68", "H–O 1.28", "O–O 1.80"]}]}, "starts_in_the_search": 7419, "series": ["Si–H on cages cut from silicon, in which what changes is the site", "Si–H on the dimer of a nine-atom cage cut from Si(100) and capped with H with each etchant"], "structures_ang": {"the separate cluster": ["Si 0.179 0.973 -2.211", "Si -1.474 -0.580 -1.582", "Si -2.588 0.202 0.332", "Si -0.836 0.200 1.903", "Si 0.384 2.157 1.434", "Si 1.636 1.467 -0.430", "Si 2.528 -0.532 0.420", "Si 0.584 -1.581 1.232", "Si -0.446 -2.489 -0.679", "H 0.963 0.425 -3.353", "H -0.476 2.228 -2.677", "H -2.379 -0.870 -2.729", "H -3.673 -0.747 0.709", "H -3.185 1.555 0.165", "H -1.294 0.101 3.315", "H 1.299 2.521 2.551", "H -0.507 3.316 1.160", "H 2.668 2.452 -0.860", "H 3.221 -1.360 -0.605", "H 3.495 -0.233 1.513", "H 0.843 -2.577 2.307", "H 0.540 -3.127 -1.593", "H -1.480 -3.500 -0.323"], "the reactants' complex": ["Si 0.300 -1.028 -1.585", "Si -0.706 0.662 -2.878", "Si -3.031 0.336 -2.925", "Si -3.569 0.628 -0.654", "Si -2.959 -1.399 0.371", "Si -0.634 -1.129 0.572", "Si -0.585 0.984 1.593", "Si -1.986 2.205 0.149", "H -2.603 3.407 0.775", "Si -0.624 2.695 -1.706", "O 3.187 -0.638 1.457", "O 4.571 -0.706 1.933", "O 1.845 -0.999 3.699", "O 3.298 1.482 -0.099", "O 2.878 -3.095 0.531", "H 0.098 -2.342 -2.259", "H 1.762 -0.778 -1.508", "H -0.083 0.723 -4.230", "H -3.436 -1.005 -3.427", "H -3.673 1.370 -3.783", "H -4.985 1.023 -0.417", "H -3.355 -2.577 -0.447", "H -3.572 -1.540 1.721", "H 0.009 -2.205 1.376", "H -1.157 0.891 2.965", "H 0.768 1.592 1.680", "H 0.751 3.083 -1.287", "H -1.186 3.792 -2.542", "H 4.625 0.040 2.553", "H 1.138 -1.628 3.496", "H 2.328 -0.868 2.824", "H 3.205 0.668 0.491", "H 2.413 1.874 -0.124", "H 2.975 -2.153 0.875", "H 1.992 -3.365 0.810"], "saddle 1": ["Si 2.979 1.978 1.805", "Si 2.476 1.333 -0.400", "Si 2.039 -0.971 -0.347", "Si 0.028 -1.043 0.875", "Si 0.764 -0.880 3.102", "Si 1.223 1.416 3.261", "Si -0.794 2.197 2.354", "Si -1.082 0.973 0.291", "H -2.554 1.086 0.135", "Si 0.398 2.250 -1.008", "O -1.413 -0.248 -1.661", "O -2.195 0.537 -2.610", "O -0.399 -1.950 -3.406", "O -2.383 -3.812 -2.748", "O -3.397 -1.883 -0.972", "H 4.249 1.325 2.234", "H 3.207 3.451 1.855", "H 3.593 1.713 -1.313", "H 1.913 -1.528 -1.722", "H 3.126 -1.726 0.338", "H -0.748 -2.286 0.609", "H 1.928 -1.771 3.367", "H -0.308 -1.239 4.075", "H 1.551 1.856 4.649", "H -0.777 3.685 2.205", "H -1.862 1.904 3.362", "H 0.198 2.129 -2.483", "H 0.353 3.704 -0.683", "H -1.538 1.164 -2.962", "H 0.501 -2.186 -3.138", "H -0.715 -1.299 -2.705", "H -1.628 -3.257 -3.049", "H -2.823 -3.230 -2.088", "H -3.272 -2.133 -0.045", "H -2.636 -1.259 -1.177"], "intermediate 1": ["Si -1.576 -0.210 3.522", "Si -1.404 1.134 1.602", "Si 0.876 1.390 1.105", "Si 1.495 -0.803 0.520", "Si 1.691 -1.901 2.587", "Si -0.555 -2.287 3.137", "Si -1.198 -3.112 1.034", "Si -0.425 -1.511 -0.743", "H -0.546 -2.599 -1.763", "Si -2.224 -0.071 -0.249", "O 0.333 -0.373 -2.031", "O -0.444 -0.291 -3.268", "O 2.586 0.844 -2.815", "O -1.016 2.372 -3.239", "O 1.521 3.342 -2.930", "H -3.018 -0.407 3.854", "H -0.964 0.485 4.693", "H -2.106 2.433 1.828", "H 1.055 2.335 -0.033", "H 1.644 1.941 2.260", "H 2.793 -0.795 -0.220", "H 2.410 -3.203 2.458", "H 2.458 -1.076 3.564", "H -0.706 -3.158 4.342", "H -2.656 -3.477 1.063", "H -0.505 -4.446 0.948", "H -2.607 0.909 -1.309", "H -3.480 -0.780 0.133", "H 1.796 0.341 -2.474", "H 3.272 0.722 -2.142", "H 1.992 2.468 -2.896", "H -0.705 0.668 -3.270", "H -1.503 2.557 -2.422", "H -0.126 2.789 -3.112", "H 1.844 3.773 -3.736"], "saddle 2": ["Si -2.077 -3.449 -0.229", "Si -1.206 -2.240 1.587", "Si 1.042 -1.744 1.135", "Si 0.846 -0.272 -0.690", "Si 0.462 -1.715 -2.505", "Si -1.809 -2.226 -2.214", "Si -2.592 -0.034 -1.890", "Si -1.125 0.993 -0.247", "H -1.373 2.390 -0.957", "Si -2.128 -0.078 1.618", "O 0.331 2.471 2.005", "O -0.539 2.499 0.494", "O 1.455 3.973 -0.833", "O 3.876 2.692 -0.146", "O 2.862 1.675 2.169", "H -3.524 -3.723 0.001", "H -1.391 -4.769 -0.331", "H -1.407 -2.997 2.856", "H 1.858 -2.952 0.823", "H 1.660 -1.085 2.321", "H 2.074 0.550 -0.871", "H 0.653 -1.024 -3.813", "H 1.366 -2.899 -2.487", "H -2.400 -2.973 -3.363", "H -4.041 -0.013 -1.519", "H -2.503 0.660 -3.214", "H -3.617 -0.112 1.543", "H -1.783 0.560 2.929", "H 0.766 3.437 -0.382", "H 2.303 3.530 -0.611", "H -0.347 2.047 2.558", "H 3.961 1.961 -0.777", "H 3.555 2.264 0.689", "H 2.902 0.711 2.249", "H 1.890 1.891 2.101"], "the products' complex": ["Si 3.162 -1.826 -1.796", "Si 1.733 -0.282 -2.846", "Si -0.441 -1.165 -2.917", "Si -0.940 -1.284 -0.623", "Si 0.155 -3.232 0.106", "Si 2.354 -2.439 0.325", "Si 1.947 -0.513 1.608", "Si 0.206 0.552 0.406", "H -2.201 0.833 3.882", "Si 1.358 1.542 -1.412", "O -2.219 0.306 3.070", "O -0.756 1.542 1.251", "O 0.346 3.725 2.279", "O -4.470 0.795 1.460", "O -2.839 2.485 -0.092", "H 4.522 -1.230 -1.658", "H 3.299 -3.041 -2.649", "H 2.278 0.089 -4.184", "H -1.339 -0.210 -3.627", "H -0.535 -2.479 -3.611", "H -2.406 -1.306 -0.350", "H 0.020 -4.375 -0.840", "H -0.345 -3.682 1.437", "H 3.287 -3.413 0.962", "H 1.513 -0.932 2.974", "H 3.162 0.336 1.770", "H 0.510 2.543 -2.125", "H 2.619 2.232 -1.017", "H -1.631 0.800 2.421", "H 0.241 4.408 1.600", "H -0.073 2.906 1.881", "H -4.005 1.395 0.836", "H -3.763 0.565 2.104", "H -2.023 2.147 0.387", "H -2.723 2.206 -1.013"]}, "run_times": ["search by a learned potential (OrbMol-v2) plus a model of solvation (35 atoms): 843 s on 32 vCPUs (Intel Xeon).", "convergence of saddles, with the descents to their ends, by B3LYP-D4 in C-PCM water, in PySCF, 3 runs (35 atoms): 1,666 to 3,052 s each on 16 vCPUs (AMD EPYC, Intel Xeon).", "relaxation of the lowest candidates by B3LYP-D4 in C-PCM water, in PySCF, 6 runs (23 to 35 atoms): 46 to 1,360 s each on 16 vCPUs (AMD EPYC, Intel Xeon).", "vibrations by B3LYP-D4 in C-PCM water, in PySCF, 12 runs (23 to 35 atoms): 396 to 1,130 s each on 32 vCPUs (AMD EPYC, Intel Xeon).", "search by a learned potential (OrbMol-v2) plus a model of solvation, 3 runs (12 to 24 atoms): 33 to 329 s each on 16 vCPUs (AMD EPYC).", "relaxation of the lowest candidates by B3LYP-D4 in C-PCM water, in PySCF, 3 runs (3 to 12 atoms): 17 to 139 s each on 4 vCPUs (AMD EPYC).", "vibrations by B3LYP-D4 in C-PCM water, in PySCF, 3 runs (3 to 12 atoms): 7 to 170 s each on 4 vCPUs (AMD EPYC).", "search by a learned potential (OrbMol-v2) plus a model of solvation, 2 runs (3 to 4 atoms): 10 to 60 s each on 4 vCPUs (AMD EPYC).", "def2-TZVPD single points in PySCF, in four functionals in SMD water, and in ωB97M-V also in C-PCM and a vacuum, 5 runs (35 atoms): 1,173 to 1,485 s each on 8 vCPUs (AMD EPYC).", "def2-TZVPD single points in PySCF, in four functionals in SMD water, and in ωB97M-V also in C-PCM and a vacuum, 5 runs (3 to 24 atoms): 18 to 795 s each on 4 vCPUs (AMD EPYC, Intel Xeon)."]}